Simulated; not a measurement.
{"formula": "Fe2Pd3Au", "space_group": "P4/mmm", "property": "surface energy and work function", "of": {"face": "(1 0 1)", "termination": "FePd, with PdAu at 0.88 Å beneath it as cut"}, "method": {"name": "r²SCAN on a slab", "program": "dft", "known_error": "In our r²SCAN tests on four faces of Fe and Ni, work functions were 0.25 to 1.0 eV too low, and Fe's mean surface energy matched measurement; other magnets' are untested."}, "notes": ["The slab was started in the crystal's magnetic order, and no other was tried at the face.", "The surface stress is rough: in our test on one face of a metal, it went from 0.8 to 1.9 N/m with the mesh and the thickness.", "The moments are sizes, for each element's outermost atoms, however deep those lie. Each is within a sphere whose radius is about 0.4 of its atom's shortest bond, so a change in that bond at the face changes the value by that alone.", "The slab is bare and stoichiometric. A learned potential (PET-OMat) chose its cut and starting positions, from which r²SCAN relaxed it. A reconstruction may have been missed, and no other thickness was tried.", "The values leave out spin–orbit coupling.", "The remaining notes are on the crystal's structure and ground state.", "r²SCAN puts the magnetic metals Cr, Fe and Co too low in energy beside many of their compounds, so one that has been made can seem unstable, most of all where that element is among its competing phases.", "r²SCAN can give a metal moments that are too large, or that the real one lacks, and can choose the wrong order."], "structure": {"cell": {"a": 2.763, "c": 11.444}, "sites": [["Fe", "2g", 0, 0, 0.1596], ["Pd", "1c", 0.5, 0.5, 0], ["Pd", "2h", 0.5, 0.5, 0.3135], ["Au", "1b", 0, 0, 0.5]], "relaxed_in": "r²SCAN", "starting_structure": "a calculated one from the Alexandria database", "slab": {"atoms": 24, "thickness_A": 10.7, "surface_cell": {"a": 2.76, "b": 11.77, "gamma": 90.0}}}, "values": {"surface_energy_J_per_m2": 1.65, "work_function_eV": 4.51, "tensile_surface_stress_averaged_over_directions_N_per_m": 1.6, "outer_atoms_move_out_from_slab_middle_A": {"Pd": -0.15, "Fe": -0.28}, "moment_within_spheres_of_topmost_atoms_μB": {"Fe": 3.28, "Pd": 0.28}, "their_moment_within_spheres_in_the_crystal_μB": {"Fe": 3.32, "Pd": 0.27}}, "ground_state": {"method": "r²SCAN", "program": "dft", "energy_above_hull_meV_per_atom": 18, "magnetic_order": "ferromagnetic"}, "notes_on_the_results": {"notes": ["The cut breaks 24.6 Fe–Pd (2.63 to 2.67 Å), 12.3 Pd–Au (2.89 Å), 9.2 Pd–Pd (2.76 Å), 6.1 Fe–Fe (2.76 Å) and 3.1 Au–Au (2.76 Å) bonds per nm², for the two new faces together."]}, "run_times": {"this_property": ["The learned potential PET-OMat, first guess at the structure, which DFT may not use (6 atoms): 8 s on 4 vCPUs (AMD EPYC).", "The learned potential PET-OMat, screening and relaxations of candidate slabs, 3 runs (at most 96 atoms): from 31 s (1 face) to 3.3 min (14 faces) on 16 vCPUs (AMD EPYC), summing to 4.8 min.", "r²SCAN relaxation in a fixed cell, 5 runs (spin-polarised, cell with vacuum): from 9 s (6 atoms, 196 k-points, 4 steps) to 3.5 min (48 atoms, 28 k-points, 7 steps) on 16 vCPUs (AMD EPYC), summing to 8.2 min.", "r²SCAN single point (6 atoms, 400 k-points, spin-polarised, cell with vacuum): 70 s on 4 vCPUs (Intel Xeon).", "r²SCAN single point, 8 runs (spin-polarised): from 15 s (6 atoms, 2,400 k-points) to 3.8 min (48 atoms, 60 k-points, cell with vacuum) on 16 vCPUs, summing to 11 min.", "Together these used 6.6 vCPU-hours.", "These runs were for 5 cuts of its faces together."]}}